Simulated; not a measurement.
{"material": "LaH₂ on 4H-SiC(000-1)", "family": "contacts to silicon carbide", "design": {"semiconductor": "4H-SiC", "face": "(000-1)", "contact": "LaH2"}, "name": "LaH₂ on 4H-SiC(000-1)", "semiconductor": "4H-SiC", "semiconductor_face": "(000-1)", "contact": "LaH2", "contact_structure": "relaxed from COD 1538926", "contact_space_group": "Fm-3m", "spin": "none, so any magnetic order is left out", "terminating_element": null, "segregated_element": null, "method": "Periodic cells of alternating semiconductor and contact, each with two interfaces and its own orientation of the contact, which takes the strain. The learned potential PET-MAD chose each cell's endings and arrangement. Our DFT code then relaxed all but the semiconductor's middle in r²SCAN (PAW, 480 eV). A barrier joins r²SCAN's Fermi level to the bulk's HSE06 band edges through the electrostatic potential in that middle, with spin–orbit coupling in the valence edge. It is the named face's, and the interface energy is the mean of that face's and the opposite one's. The interface energy is against the bulk semiconductor and the strained contact, whose strain energy is the learned potential's, at the chemical potentials given, which are in the middle of any range that is left free, and against the pure element for any added atoms. That with no reservoir has each cell at the potentials that favour it least, of those that the two crystals allow. A relaxation has settled once its forces are under 0.12 eV/Å and the next step promises under 0.03 eV, or once they are under 0.35 eV/Å and two steps have gained under 0.03 eV.", "check_against_measurements": {"summary": "This method failed its comparison with measurements on such contacts. Against 8 published barriers of cleanly laid or reacted contacts on bare 6H-SiC, it was 0.39 eV off (root mean square), and 0.18 eV too high on average. Seven more, on oxygen-covered 3C-SiC, were 0.71 eV too low. Over all 15, the difference between two contacts was 0.51 eV off, which is worse than the 0.41 eV of predicting none, and had the right sign in only 12 of 23 pairs that differ by 0.2 eV or more. Most compounds, and interface energies, are unchecked. The calculated gaps are 0.11 to 0.14 eV under the measured ones in Hara's thesis (Kyoto University). So these values are this method's, and aren't known to be a real contact's.", "properties": {}}, "notes": ["with one cell, the barrier is that of the arrangement found, and another search could give a different one", "on this polar face the barrier is rough, as the potential's slope in the semiconductor's middle is followed in a straight line to the face", "every interface is clean and at 0 K; the search lets the outer 3 to 4 Å of each crystal mix, which for a reactive metal can take up most or all of the contact, as that may be only 11 Å thick", "the search is short and can miss the lowest arrangement, and the barriers have no image lowering or band bending", "the k-mesh is shifted to leave out the zone's centre, so states at a band's very edge aren't sampled; a negative barrier means that the Fermi level lies in the band, and its size is rough", "VASP supplied the band edges' small steps from the k-mesh to the true extrema, and the spin–orbit shift", "the search could add or remove outer atoms, so the element that meets the contact needn't be the one that usually ends this face"], "electron_barrier_eV": 1.94, "hole_barrier_eV": 1.19, "hse06_band_gap_eV": 3.14, "interface_energy_J_per_m2": 1.85, "interface_energy_with_no_reservoir_J_per_m2": 2.39, "values_are": "means over the cells", "cells_without_a_result": 0, "barrier_standard_error_eV": 0.27, "barrier_standard_error_is": "from the 0.27 eV by which such a contact's cells usually scatter", "chemical_potentials_against_the_elements_eV": {"Si": -0.36, "C": -0.36, "La": -1.11, "H": -0.56}, "cells": [{"contact_face": "(111)", "contact_strains_percent": [1.6, 1.6], "area_angstrom2": 57.4, "formula": "C63H31La12Si63", "electron_barrier_eV": 1.94, "hole_barrier_eV": 1.19, "interface_energy_J_per_m2": 1.85, "rough_electron_barrier_at_the_opposite_face_eV": 1.54, "k_mesh": [4, 4, 1], "largest_force_eV_per_angstrom": 0.095, "relaxation_settled": true, "thickest_mixed_layer_angstrom": 0.0, "contact_atoms": 43, "contact_atoms_over_3.6_angstrom_from_the_semiconductors": 23, "structure_from_the_learned_potential": {"lattice_angstrom": [[6.152, 5.327, 0.0], [-7.689, 2.664, 0.0], [3.134, -1.45, 32.142]], "species": ["H", "H", "H", "H", "H", "H", "H", "H", "H", "H", "H", "La", "La", "La", "La", "H", "H", "Si", "Si", "Si", "Si", "Si", "Si", "Si", "C", "C", "C", "C", "C", "C", "C", "Si", "Si", "Si", "Si", "Si", "Si", "Si", "C", "C", "C", "C", "C", "C", "C", "Si", "Si", "Si", "Si", "Si", "Si", "Si", "C", "C", "C", "C", "C", "C", "C", "Si", "Si", "Si", "Si", "Si", "Si", "Si", "C", "C", "C", "C", "C", "C", "C", "Si", "Si", "Si", "Si", "Si", "Si", "Si", "C", "C", "C", "C", "C", "C", "C", "Si", "Si", "Si", "Si", "Si", "Si", "Si", "C", "C", "C", "C", "C", "C", "C", "Si", "Si", "Si", "Si", "Si", "Si", "Si", "C", "C", "C", "C", "C", "C", "C", "Si", "Si", "Si", "Si", "Si", "Si", "Si", "C", "C", "C", "C", "C", "C", "C", "Si", "Si", "Si", "Si", "Si", "Si", "Si", "C", "C", "C", "C", "C", "C", "C", "H", "H", "La", "La", "La", "La", "H", "H", "H", "H", "H", "H", "H", "H", "La", "La", "La", "La", "H", "H", "H", "H", "H", "H", "H", "H"], "cartesian_positions_angstrom": [[2.747, 4.892, -17.488], [-4.825, 1.316, -18.607], [0.106, 1.447, -17.256], [-0.306, 5.581, -17.156], [4.247, 3.281, -14.438], [-1.21, 3.567, -18.435], [-3.079, 2.47, -13.918], [-2.286, 4.487, -13.794], [-5.635, 2.101, -13.935], [1.472, 3.577, -13.914], [-1.624, 0.628, -13.814], [-4.644, 4.222, -13.332], [-0.694, 2.929, -13.226], [-1.706, 6.684, -13.197], [2.076, 5.841, -13.198], [1.454, 2.625, -11.82], [0.015, 0.432, -11.774], [0.005, 5.325, -10.529], [-3.117, 5.311, -10.49], [-4.587, 2.669, -10.464], [-1.573, 2.657, -10.353], [3.144, 5.31, -10.403], [1.549, 2.668, -10.254], [0.012, 0.076, -10.264], [-1.56, 6.241, -9.875], [1.55, 6.202, -9.842], [-0.014, 3.568, -9.783], [-3.084, 3.566, -9.752], [3.094, 3.547, -9.732], [-6.12, 3.556, -9.713], [-1.526, 0.901, -9.682], [1.542, 6.23, -7.926], [-1.532, 6.221, -7.915], [-0.008, 3.568, -7.875], [-3.084, 3.57, -7.88], [3.08, 3.546, -7.866], [-6.145, 3.576, -7.84], [-1.553, 0.894, -7.828], [-0.001, 7.111, -7.283], [1.544, 4.464, -7.28], [-1.544, 4.464, -7.251], [-3.092, 1.796, -7.256], [4.62, 4.427, -7.263], [-0.012, 1.789, -7.231], [-4.608, 4.445, -7.233], [-0.014, 1.788, -5.344], [1.533, 4.433, -5.376], [-4.623, 4.436, -5.35], [4.616, 4.419, -5.357], [-3.079, 1.776, -5.362], [-1.545, 4.44, -5.346], [0.006, 7.089, -5.365], [-6.17, 3.544, -4.727], [3.066, 3.548, -4.724], [-3.086, 3.55, -4.726], [-1.536, 6.211, -4.727], [-1.546, 0.869, -4.728], [-0.004, 3.562, -4.724], [1.545, 6.199, -4.73], [-6.152, 3.552, -2.832], [3.076, 3.552, -2.832], [-3.076, 3.552, -2.832], [-1.538, 6.215, -2.832], [-1.538, 0.888, -2.832], [0.0, 3.552, -2.832], [1.538, 6.215, -2.832], [-4.614, 2.664, -2.209], [-3.076, 5.327, -2.209], [-1.538, 2.664, -2.209], [0.0, 5.327, -2.209], [0.0, 0.0, -2.209], [1.538, 2.664, -2.209], [3.076, 5.327, -2.209], [-4.614, 2.664, -0.315], [-3.076, 5.327, -0.315], [-1.538, 2.664, -0.315], [0.0, 5.327, -0.315], [0.0, 0.0, -0.315], [1.538, 2.664, -0.315], [3.076, 5.327, -0.315], [-6.152, 3.552, 0.315], [3.076, 3.552, 0.315], [-3.076, 3.552, 0.315], [-1.538, 6.215, 0.315], [-1.538, 0.888, 0.315], [0.0, 3.552, 0.315], [1.538, 6.215, 0.315], [-6.152, 3.552, 2.203], [3.076, 3.552, 2.203], [-3.076, 3.552, 2.203], [-1.538, 6.215, 2.203], [-1.538, 0.888, 2.203], [0.0, 3.552, 2.203], [1.538, 6.215, 2.203], [0.0, 1.776, 2.826], [1.538, 4.44, 2.826], [-4.614, 4.44, 2.826], [4.614, 4.44, 2.826], [-3.076, 1.776, 2.826], [-1.538, 4.44, 2.826], [0.0, 7.103, 2.826], [-0.006, 1.774, 4.722], [1.537, 4.439, 4.726], [-4.611, 4.447, 4.73], [4.607, 4.431, 4.732], [-3.058, 1.78, 4.724], [-1.542, 4.446, 4.724], [-0.003, 7.108, 4.732], [-6.152, 3.561, 5.351], [3.068, 3.551, 5.368], [-3.069, 3.551, 5.355], [-1.536, 6.214, 5.367], [-1.53, 0.878, 5.362], [-0.005, 3.547, 5.337], [1.55, 6.223, 5.341], [1.521, 6.219, 7.226], [-1.521, 0.879, 7.24], [3.067, 3.527, 7.256], [-6.164, 3.537, 7.242], [-0.003, 3.527, 7.225], [-3.059, 3.563, 7.246], [-1.544, 6.201, 7.26], [3.065, 5.326, 7.804], [0.008, 5.294, 7.848], [-3.079, 5.323, 7.876], [-4.602, 2.67, 7.856], [0.005, -0.014, 7.877], [1.521, 2.639, 7.882], [-1.532, 2.65, 7.884], [3.075, 5.284, 9.651], [-4.606, 2.732, 9.726], [-0.032, 5.288, 9.736], [-1.492, 7.932, 9.772], [-3.088, 5.345, 9.797], [-1.547, 2.724, 9.796], [1.544, 2.652, 9.817], [-1.558, 0.873, 10.316], [1.547, 6.221, 10.311], [3.081, 3.573, 10.35], [-1.53, 6.198, 10.364], [-3.057, 3.584, 10.446], [-6.159, 3.536, 10.465], [0.014, 3.553, 10.508], [-1.889, 0.694, 11.357], [1.464, 6.212, 11.432], [-1.288, 5.195, 12.611], [-0.137, 1.532, 12.517], [2.424, 4.256, 12.647], [-4.39, 3.095, 12.616], [-3.241, 1.187, 13.174], [-0.457, 7.592, 13.312], [-3.568, 5.211, 13.311], [0.247, 3.575, 13.491], [-2.269, 3.26, 14.293], [-0.194, 1.386, 14.914], [-1.166, 4.75, 15.674], [0.68, 5.548, 14.302], [-0.402, 7.389, 15.832], [3.499, 6.399, 15.451], [-3.422, 5.125, 15.858], [0.72, 3.442, 15.889], [-1.422, 4.044, 16.043], [2.788, 3.711, 17.414], [1.358, 5.747, 16.508], [4.975, 4.812, 16.315], [5.96, 3.311, 17.014], [2.371, 7.835, 17.789], [-1.222, 2.418, 16.605], [2.047, 1.547, 16.565]]}, "structure_relaxed_in_r2scan": {"lattice_angstrom": [[6.152, 5.327, 0.0], [-7.689, 2.664, 0.0], [3.271, -1.671, 32.32]], "species": ["H", "H", "H", "H", "H", "H", "H", "H", "H", "H", "H", "La", "La", "La", "La", "H", "H", "Si", "Si", "Si", "Si", "Si", "Si", "Si", "C", "C", "C", "C", "C", "C", "C", "Si", "Si", "Si", "Si", "Si", "Si", "Si", "C", "C", "C", "C", "C", "C", "C", "Si", "Si", "Si", "Si", "Si", "Si", "Si", "C", "C", "C", "C", "C", "C", "C", "Si", "Si", "Si", "Si", "Si", "Si", "Si", "C", "C", "C", "C", "C", "C", "C", "Si", "Si", "Si", "Si", "Si", "Si", "Si", "C", "C", "C", "C", "C", "C", "C", "Si", "Si", "Si", "Si", "Si", "Si", "Si", "C", "C", "C", "C", "C", "C", "C", "Si", "Si", "Si", "Si", "Si", "Si", "Si", "C", "C", "C", "C", "C", "C", "C", "Si", "Si", "Si", "Si", "Si", "Si", "Si", "C", "C", "C", "C", "C", "C", "C", "Si", "Si", "Si", "Si", "Si", "Si", "Si", "C", "C", "C", "C", "C", "C", "C", "H", "H", "La", "La", "La", "La", "H", "H", "H", "H", "H", "H", "H", "H", "La", "La", "La", "La", "H", "H", "H", "H", "H", "H", "H", "H"], "cartesian_positions_angstrom": [[2.673, 5.121, -17.514], [-4.437, 0.881, -19.479], [0.422, 1.816, -17.217], [-0.271, 5.616, -17.074], [4.184, 3.4, -14.326], [-1.256, 3.599, -18.62], [-2.994, 2.57, -13.966], [-2.239, 4.561, -13.87], [-5.657, 2.278, -13.952], [1.631, 3.606, -13.828], [-1.52, 0.746, -13.866], [-4.541, 4.314, -13.213], [-0.659, 2.998, -13.281], [-1.703, 6.69, -13.093], [2.121, 5.937, -13.252], [1.456, 2.607, -11.792], [0.056, 0.517, -11.742], [0.032, 5.309, -10.53], [-3.092, 5.3, -10.494], [-4.6, 2.641, -10.478], [-1.603, 2.646, -10.419], [3.149, 5.28, -10.454], [1.534, 2.664, -10.239], [0.003, 0.096, -10.233], [-1.526, 6.247, -9.892], [1.563, 6.189, -9.818], [-0.021, 3.551, -9.783], [-3.092, 3.555, -9.746], [3.084, 3.527, -9.743], [-6.124, 3.556, -9.706], [-1.546, 0.897, -9.693], [1.541, 6.201, -7.915], [-1.538, 6.22, -7.917], [-0.008, 3.557, -7.879], [-3.092, 3.55, -7.879], [3.084, 3.545, -7.859], [-6.131, 3.552, -7.827], [-1.548, 0.9, -7.836], [-0.0, 7.091, -7.268], [1.539, 4.436, -7.254], [-1.545, 4.449, -7.28], [-3.092, 1.775, -7.246], [4.623, 4.438, -7.253], [0.006, 1.782, -7.237], [-4.608, 4.443, -7.216], [0.0, 1.782, -5.348], [1.536, 4.444, -5.356], [-4.609, 4.44, -5.337], [4.616, 4.435, -5.353], [-3.081, 1.776, -5.353], [-1.538, 4.447, -5.367], [-0.0, 7.096, -5.359], [-6.154, 3.548, -4.723], [3.074, 3.555, -4.721], [-3.068, 3.552, -4.723], [-1.538, 6.215, -4.724], [-1.538, 0.887, -4.725], [-0.003, 3.557, -4.725], [1.537, 6.217, -4.722], [-6.152, 3.552, -2.832], [3.076, 3.552, -2.832], [-3.076, 3.552, -2.832], [-1.538, 6.215, -2.832], [-1.538, 0.888, -2.832], [0.0, 3.552, -2.832], [1.538, 6.215, -2.832], [-4.614, 2.664, -2.209], [-3.076, 5.327, -2.209], [-1.538, 2.664, -2.209], [0.0, 5.327, -2.209], [0.0, 0.0, -2.209], [1.538, 2.664, -2.209], [3.076, 5.327, -2.209], [-4.614, 2.664, -0.315], [-3.076, 5.327, -0.315], [-1.538, 2.664, -0.315], [0.0, 5.327, -0.315], [0.0, 0.0, -0.315], [1.538, 2.664, -0.315], [3.076, 5.327, -0.315], [-6.152, 3.552, 0.315], [3.076, 3.552, 0.315], [-3.076, 3.552, 0.315], [-1.538, 6.215, 0.315], [-1.538, 0.888, 0.315], [0.0, 3.552, 0.315], [1.538, 6.215, 0.315], [-6.152, 3.552, 2.203], [3.076, 3.552, 2.203], [-3.076, 3.552, 2.203], [-1.538, 6.215, 2.203], [-1.538, 0.888, 2.203], [0.0, 3.552, 2.203], [1.538, 6.215, 2.203], [0.0, 1.776, 2.826], [1.538, 4.44, 2.826], [-4.614, 4.44, 2.826], [4.614, 4.44, 2.826], [-3.076, 1.776, 2.826], [-1.538, 4.44, 2.826], [0.0, 7.103, 2.826], [0.001, 1.778, 4.721], [1.532, 4.438, 4.721], [-4.613, 4.44, 4.724], [4.612, 4.438, 4.726], [-3.075, 1.779, 4.721], [-1.54, 4.441, 4.727], [-0.002, 7.107, 4.72], [-6.152, 3.553, 5.355], [3.068, 3.551, 5.348], [-3.076, 3.55, 5.36], [-1.536, 6.219, 5.357], [-1.536, 0.891, 5.351], [-0.004, 3.549, 5.358], [1.534, 6.219, 5.341], [1.532, 6.216, 7.219], [-1.53, 0.901, 7.242], [3.071, 3.538, 7.24], [-6.16, 3.564, 7.249], [0.001, 3.542, 7.251], [-3.069, 3.557, 7.256], [-1.546, 6.216, 7.255], [3.07, 5.333, 7.815], [0.01, 5.32, 7.845], [-3.082, 5.327, 7.863], [-4.619, 2.66, 7.861], [-0.0, 0.012, 7.879], [1.531, 2.663, 7.885], [-1.536, 2.665, 7.902], [3.081, 5.283, 9.664], [-4.628, 2.732, 9.745], [-0.019, 5.283, 9.73], [-1.477, 7.939, 9.788], [-3.082, 5.34, 9.789], [-1.557, 2.731, 9.828], [1.54, 2.67, 9.822], [-1.556, 0.875, 10.319], [1.55, 6.212, 10.326], [3.087, 3.575, 10.36], [-1.511, 6.195, 10.336], [-3.097, 3.584, 10.436], [-6.136, 3.561, 10.484], [0.01, 3.559, 10.503], [-1.894, 0.683, 11.355], [1.468, 6.077, 11.434], [-1.278, 5.264, 12.598], [-0.117, 1.481, 12.565], [2.673, 4.082, 12.723], [-4.196, 2.862, 12.696], [-2.696, 0.954, 13.402], [-0.315, 7.57, 13.444], [-3.439, 4.964, 13.547], [0.418, 3.593, 13.615], [-1.89, 3.057, 13.041], [-0.217, 1.284, 15.065], [-1.196, 4.415, 15.098], [1.186, 5.796, 14.33], [-0.241, 7.377, 15.907], [3.529, 6.28, 15.893], [-3.218, 4.943, 16.121], [0.719, 3.38, 15.989], [-1.455, 3.619, 15.026], [3.211, 3.538, 17.931], [1.476, 5.517, 16.84], [5.136, 4.731, 16.543], [6.301, 3.172, 17.042], [2.59, 7.941, 17.525], [-1.268, 2.58, 16.813], [2.153, 1.569, 16.657]]}}], "notes_on_the_results": {"notes": ["the search could add or remove atoms at the chemical potentials given, as if from a reservoir, and the interface energy includes what that gained; had the two crystals been their only source, with pure elements left over, the same cells would give 2.39 J/m², or less if those elements reacted in turn"]}, "run_times": ["structure search with the learned potential PET-MAD (169 atoms): 984 s on 16 vCPUs (AMD EPYC).", "r²SCAN relaxation in our DFT code (169 atoms): 502 s on 16 vCPUs (Intel Xeon).", "r²SCAN single point in our DFT code (169 atoms): 269 s on 16 vCPUs (Intel Xeon)."]}